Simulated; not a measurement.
{"formula": "MgZnO2", "space_group": "R-3m", "property": "Raman spectrum", "method": {"name": "harmonic modes at Γ, from force constants, Born charges and Raman tensors by perturbation theory in r²SCAN, with Placzek's formula for a powder's areas at 532 nm and 300 K, off resonance", "program": "The DFT code, with our own scripts for the modes, their symmetries and their areas", "known_error": "In our tests on 40 insulators, half of 110 measured Raman lines were met within 1.4%, and nine in ten within 7%; the line of largest area was the one that is measured strongest in 8 of 10 crystals (whose spectra we took from memory), and no efficiency was set against a measured one."}, "notes": ["Strongest means of largest area. Widths aren't calculated, and a narrow line may stand taller.", "Only a few kinds of bond are examined in naming a mode's motion, so it may also stretch others.", "The remaining notes are on the crystal's structure and ground state.", "The gap in r²SCAN is typically 20 to 30% too narrow, by our tests."], "values": {"lines_allowed_by_symmetry": 2, "strongest_line_cm-1": 306, "strongest_line_percent_of_area": 73, "strongest_line_efficiency_1e-9_per_cm_per_sr": 43, "total_efficiency_1e-9_per_cm_per_sr": 58, "lines": [{"frequency_cm-1": 306, "symmetry": "Eg", "area_percent_of_strongest": 100, "kinetic_energy_and_motion": "O 100%"}, {"frequency_cm-1": 557, "symmetry": "A1g", "area_percent_of_strongest": 36, "kinetic_energy_and_motion": "O 100%; stretches Zn–O and Mg–O"}], "optical_modes_by_where_symmetry_allows_them": {"Raman": "A1g + Eg", "infrared": "2A2u + 2Eu"}, "mean_electronic_permittivity": 3.71}, "structure": {"cell": {"a": 3.001, "c": 14.626}, "sites": [["Mg", "3a", 0, 0, 0], ["Zn", "3b", 0, 0, 0.5], ["O", "6c", 0, 0, 0.2523]], "relaxed_in": "r²SCAN", "starting_structure": "a calculated one from the Alexandria database"}, "ground_state": {"method": "r²SCAN", "program": "dft", "energy_above_hull_meV_per_atom": 50, "magnetic_order": "none"}, "notes_on_the_results": {"notes": ["A separate calculation of its harmonic spectrum, by frozen waves, found no imaginary mode at its own wavevectors."]}, "run_times": {"this_property": ["r²SCAN DFPT Γ-point phonons, permittivity and Born charges with their ground state (4 atoms, 256 k-points, further k-points of its own for the field's response): 10 s on 4 vCPUs (AMD EPYC).", "r²SCAN DFPT Raman tensors and χ⁽²⁾ with their ground state (4 atoms, 5×5×5 k-mesh, 8×8×8 k-mesh for the density and further k-points of its own for the field's response): 17 s on 16 vCPUs (AMD EPYC).", "Together these used 5.2 vCPU-minutes."]}}